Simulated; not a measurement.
{"formula": "Mg14ZnSi", "space_group": "P-6m2", "property": "plasma frequency and Fermi velocity", "method": {"name": "r²SCAN", "program": "The DFT code and BoltzTraP2 26.3.1", "known_error": "In our tests on 28 metals, its plasma frequencies missed the measured ones by 13% in the median and were mostly too high, most of all in the magnets Fe and FeSn, at 1.7 and 2.6 times the measured."}, "notes": ["BoltzTraP2 interpolated the bands from 2366 irreducible k-points. The sums over the Fermi surface are at 300 K, without spin–orbit coupling. The plasma frequency is Drude's, unscreened. All electrons are taken to have one mean free path λ, which isn't calculated. Correlations that make electrons heavier are left out."], "caution": "The crystal's structure or ground state is in some doubt; see the notes after the results.", "structure": {"cell": {"a": 6.219, "c": 10.08}, "sites": [["Mg", "2g", 0, 0, 0.2497], ["Mg", "3j", 0.8334, 0.1666, 0], ["Mg", "3k", 0.8344, 0.1656, 0.5], ["Mg", "6n", 0.4969, 0.5031, 0.2512], ["Zn", "1c", "1/3", "2/3", 0], ["Si", "1d", "1/3", "2/3", 0.5]], "relaxed_in": "r²SCAN", "starting_structure": "a calculated one from the Alexandria database"}, "values": {"plasma_frequency_eV": 4.96, "rms_fermi_velocity_1e5_m_per_s": 7.34, "resistivity_times_mean_free_path_1e-16_ohm_m2": 15.4, "lowest_plasma_frequency_eV": 4.82, "highest_plasma_frequency_eV": 5.23, "resistivity_times_mean_free_path_along_best_axis_1e-16_ohm_m2": 13.9, "resistivity_times_mean_free_path_along_worst_axis_1e-16_ohm_m2": 16.2}, "ground_state": {"method": "r²SCAN", "program": "dft", "energy_above_hull_meV_per_atom": 84, "magnetic_order": "none"}, "notes_on_the_results": {"notes": ["The plasma frequency is 4.82 eV in the ab plane and 5.23 along c, with a root mean square of 4.96. On their own k-mesh, these sums have 0.37 states per eV and atom at the Fermi level.", "The resistivity times λ is 16.2 × 10⁻¹⁶ Ω m² in the ab plane and 13.9 along c, with a harmonic mean of 15.4.", "The remaining notes are on the crystal's structure and ground state.", "Learned potentials relaxed some other structures of this formula and put them higher, and DFT didn't calculate them, so one may still be lower."]}, "run_times": {"this_property": ["r²SCAN single point with band energies, 12 runs (16 atoms, 196 k-points): from 14 s (bands at 336 k-points) to 2.2 min (bands at 1,183 k-points) on 16 vCPUs, summing to 10 min.", "BoltzTraP2, band interpolation and Boltzmann transport, 6 runs (16 atoms): from 6 s (9 bands, 30 irreducible k-points) to 47 s (10 bands, 2,366 irreducible k-points) on 4 vCPUs (AMD EPYC), summing to 91 s.", "Together these used 2.8 vCPU-hours."]}}